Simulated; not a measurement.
{"formula": "BaGe2", "space_group": "Pnma", "property": "relaxed structure and formation energy", "method": {"name": "r²SCAN", "program": "dft", "known_error": "On alloys and other crystals with few anions or none in our tests, it missed measured formation enthalpies by 0.05 eV per atom and volumes by 1.5% on average. Its competing phases and elements may have used one too. Put on one zero, their energies agreed within 0.13 meV per atom in nine of ten, but about one magnetic run in fifty ended in another state."}, "notes": ["A learned potential took the relaxation's first steps, and DFT finished it. No distortion of lower symmetry was looked for, except any that an order of spins or orbitals brings, so the crystal may be unstable against one.", "The hull is built from a list of measured and predicted phases of these elements, in the same method. Most of those were relaxed by a learned potential and then loosely by DFT, which in a few left the potential's cell as it was.", "A label such as Ba1 counts that element's sites, in the structure's order.", "The formation energy is relative to bcc Ba and diamond Ge."], "structure": {"cell": {"a": 9.181, "b": 6.844, "c": 11.704}, "sites": [["Ba", "4c", 0.0137, 0.25, 0.1918], ["Ba", "4c", 0.3457, 0.25, 0.9057], ["Ge", "4c", 0.1955, 0.25, 0.4608], ["Ge", "4c", 0.422, 0.25, 0.5908], ["Ge", "8d", 0.1933, 0.0647, 0.6482]], "relaxed_in": "r²SCAN", "before_relaxation": {"source": "a calculated one from the Materials Project", "space_group": "Pnma", "cell": {"a": 9.201, "b": 6.866, "c": 11.734}, "sites": [["Ba", "4c", 0.0144, 0.25, 0.1912], ["Ba", "4c", 0.3447, 0.25, 0.9059], ["Ge", "4c", 0.1959, 0.25, 0.461], ["Ge", "4c", 0.421, 0.25, 0.5915], ["Ge", "8d", 0.1923, 0.0649, 0.6479]]}}, "values": {"formation_energy_eV_per_atom": -0.631, "energy_above_hull_meV_per_atom": 0, "cohesive_energy_eV_per_atom": 3.9, "band_gap_eV": 0.81, "gap_is_direct": false, "least_direct_gap_eV": 0.92, "density_g_per_cm3": 5.1, "volume_Å3_per_atom": 30.64, "magnetic_order": "none", "dimensions_of_bonding": 3, "is_polar": false, "nearest_neighbours_Å": {"Ge–Ge": 2.53, "Ba–Ge": 3.41}, "neighbours": {"Ba1": "9 Ge at 3.41 to 3.67 Å", "Ba2": "11 Ge at 3.49 to 3.89 Å", "Ge1": "3 Ge (2 at 2.53 and 1 at 2.58 Å) and 5 Ba at 3.42 to 3.57 Å", "Ge2": "3 Ge (2 at 2.54 and 1 at 2.58 Å) and 5 Ba at 3.41 to 3.89 Å", "Ge3": "3 Ge (1 at 2.53 and 2 at 2.54 Å) and 5 Ba at 3.43 to 3.58 Å"}, "lowest_mixture_of_other_formulas": [{"formula": "Ba3Ge5", "space_group": "Cmcm", "share_of_atoms": 0.889, "formation_energy_eV_per_atom": -0.643, "structure_is_from": "the Materials Project"}, {"formula": "Ge", "share_of_atoms": 0.111}], "energy_above_that_mixture_meV_per_atom": -60}, "measured": ["The measured melting point is 1378 K, by differential thermal analysis (quoted by Benhafid et al., Journal of Phase Equilibria and Diffusion, 2019).", "Measured: band gap 1.0 eV (orthorhombic).", "Measured: density 5.14 g/cm³ (orthorhombic BaSi2 type).", "Measured on BaGe2 (I41/amd): volume 27.93 Å³/atom (diffraction).", "Measured on BaGe2 (I41/amd): volume 27.76 Å³/atom (diffraction)."], "notes_on_the_results": {"notes": ["Another structure of this formula, one built by analogy with a form of BaSi₂, in space group P-3m1, lies 26 meV per atom above the crystal.", "The relaxed crystal is itself among the listed phases, one from the Materials Project, and the Materials Project or the COD lists a sample in its space group.", "No moments survive from a start with parallel spins.", "The band gap is indirect, from a point near k = (0, 0.33, 0) to the zone-boundary point k = (0, 0.5, 0.5). The least direct gap lies at a point near k = (0, 0.43, 0). Here k is in the reciprocal axes of the conventional cell.", "At its size, the gap in r²SCAN is typically 20 to 40% too narrow, by our tests, and can be under half the real one."]}, "run_times": {"relaxation_and_ground_state": ["r²SCAN single point, 2 runs (24 atoms): 47 s (48 k-points) and 50 s (18 k-points, spin-polarised) on 4 vCPUs (AMD EPYC).", "r²SCAN relaxation (24 atoms, 36 k-points, 5 steps): 21 s on 16 vCPUs (AMD EPYC).", "r²SCAN single point with band energies, 3 runs (24 atoms, 36 k-points): from 16 s (bands at 16 k-points) to 30 s (bands at 55 k-points) on 16 vCPUs (AMD EPYC), summing to 62 s.", "Together these used 29 vCPU-minutes."]}}